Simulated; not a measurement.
{"formula": "NiCu4Au2", "space_group": "I4/mmm", "property": "optical response and colour of a metal", "method": {"name": "r²SCAN", "program": "dft", "known_error": "In our tests on 21 metals, its reflectance near 633 nm missed the measured one by 4 percentage points in the median, but by 19 to 28 in copper, TiN and AuAl₂, and in an earlier test by 38 in VN."}, "notes": ["The spectrum is that of independent particles, without local fields or spin–orbit coupling. The free electrons' damping isn't calculated, but taken as 0.1 eV. The transitions between bands are smeared by 0.1 eV, and their lifetimes, which would smooth peaks and dips, are left out.", "A reflectance is a flat surface's at normal incidence, and the colour is that of its mirror reflection in daylight. They and ε are means over polarisations. The film is free-standing and has that mean ε, and the sunlight is AM1.5G. The sphere is far smaller than the wavelength, and a value for a range is a mean over photon energy.", "r²SCAN puts the filled d bands of Cu and Au too high, so any transitions from them begin too low, in a true metal by some tenths of an eV.", "The lowest plasmon is taken as the first energy at which ε₁ rises through zero with an ε₂ under 2, or under 5 if that zero is sharp."], "structure": {"cell": {"a": 5.138, "c": 7.481}, "sites": [["Ni", "2a", 0, 0, 0], ["Cu", "8f", 0.25, 0.25, 0.25], ["Au", "4c", 0, 0.5, 0]], "relaxed_in": "r²SCAN", "starting_structure": "a calculated one from the Alexandria database"}, "values": {"unscreened_plasma_energy_of_free_electrons_eV": 5.81, "least_unscreened_plasma_energy_over_polarisations_eV": 5.69, "polarisation_of_plasmon_and_onset": "none, as they are those of the mean ε", "lowest_plasmon_eV": null, "interband_onset_eV": null, "reflectance_percent": {"450 nm": 61, "550 nm": 63, "633 nm": 63, "650 nm": 62}, "permittivity_at_633_nm": {"ε1": -8.5, "ε2": 21}, "interband_ε2": {"0.5 eV": 95, "0.75 eV": 45, "1 eV": 22, "1.25 eV": 17, "1.5 eV": 18, "2 eV": 20, "3 eV": 7.8, "5 eV": 4.9}, "plasmonic_quality_−ε1/ε2_at_633_nm": 0.41, "colour_CIELAB": {"L*": 84, "a*": -1, "b*": 2, "C*": 2}, "sunlight_absorbed_by_an_opaque_piece_percent": 32, "daylight_through_a_10_nm_film_percent": 24, "width_of_hyperbolic_range_eV": 0.0, "absorption_of_a_small_sphere_in_water_um2_per_um3": {"400 to 700 nm": 20, "700 to 1350 nm": 5.4}, "mean_interband_ε2_from_800_to_2500_nm": 33}, "ground_state": {"method": "r²SCAN", "program": "dft", "energy_above_hull_meV_per_atom": 103, "magnetic_order": "none"}, "notes_on_the_results": {"notes": ["The free electrons' plasma energy is 5.81 eV (5.7 across c and 6.1 along c). The mean ε₁ first rises through zero at 9.17 eV, but with an ε₂ of 2.1 that is too damped to count as a plasmon. With such a loss a zero counts only if its width is under a fifth of its energy, and this one's width is more than that energy. The mean ε has no plasmon up to 24 eV.", "The mean ε₂ of the transitions between bands is already over 1 at 0.3 eV, the lowest energy that is looked at, so no onset is given.", "At 633 nm, depending on the polarisation, it reflects 64% across c and 62% along c, a contrast of 3 points by the unrounded values.", "The absorption of a small sphere of it in water has no strong, clear peak between 0.5 and 5 eV, but rises to 96 μm² per μm³ by 5 eV. The sphere's plasmon needs ε₁ near −3.5 and a small ε₂."]}, "run_times": {"this_property": ["r²SCAN single point with independent-particle optics (7 atoms, 600 k-points, 104 bands, k·p interpolation between the k-points): 91 s on 4 vCPUs (Intel Xeon)."]}}